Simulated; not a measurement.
{"formula": "MoS2", "space_group": "R3m", "property": "a dopant's or impurity's charge states, levels and formation energy", "of": {"defect": "P on S's site", "site": ["S", "3a", 0, 0, 0.417]}, "series": ["Guests on S's site in MoS2 (R3m)", "P on S's site in different crystals"], "results": {"r²SCAN+rVV10": {"method": {"name": "r²SCAN+rVV10 supercell at one k-point, searched from several starting structures in PBEsol, corrected for its size, and set against HSE06's band edges, with the energies of the states that are stable or nearly so from a larger supercell of 96 atoms at four k-points", "program": "VASP 6.6.1 for the supercells and the alignment of the band edges, and our DFT code for the host's permittivities, gap in HSE06 and competing phases, with our own scripts for the search, the relaxations and the size correction", "known_error": "As it's run here, 23 levels of single acceptors were 0.20 eV from measured ones on average, or 48% of their mean depth, and mostly too deep. It gave no value for 1 more, which may be the harder ones. The tests of the method as it's run here weren't blind: the calculation, and our rules for which values count, were refined after results on those cases had been seen, though nothing was fitted to them. With earlier builds and no larger supercell, a blind test missed our pass mark on 15 acceptors, whose depths were 0.20 eV from measured ones on average (75% of the mean depth), and mostly too large. Formation energies were checked only for 8 interstitial 3d metals in Si, and were 0.43 eV (16%) from measured ones on average, and mostly too low.", "formation_energies": "They are VASP's, all shifted by under 0.01 eV, which is our DFT code's difference from it on single points at a charge of −1, each with its own elements. That is because VASP's PAW files here are lighter."}, "values": {"host_band_gap_in_HSE06_eV": 1.43, "stable_charges": [0, -1], "transition_levels": [{"charges": "0/-1", "rests_on": "a hydrogen-like model with r²SCAN's band mass", "above_valence_band_eV": 0.08, "below_conduction_band_eV": 1.34, "kind": "shallow acceptor"}], "formation_energy_with_fermi_level_at_valence_band_top_eV": {"0": 1.23, "-1": 1.31}, "formation_energy_with_fermi_level_in_mid_gap_eV": 0.6, "growth_for_these_energies": {"favours_the_defect": "most", "chemical_potentials_from_elements_at_0_K_eV": {"P": -0.28, "S": -0.9}, "in_equilibrium_with": ["solid MoP₂ from the Materials Project"]}}, "bader_charges": {"method": "Bader's partition of r²SCAN+rVV10's density in our DFT code, on VASP's structures and spins, in units of e. They are usually much smaller than formal charges.", "by_the_cell's_charge": {"−1": {"guest": -0.48, "atom_that_it_replaces": -0.66, "nearest_neighbours": [{"element": "Mo", "count": 3, "mean_charge": 1.23, "in_the_perfect_crystal": 1.33}]}}}, "second_code": {"method": "Our DFT code repeated the stable states in r²SCAN+rVV10 as single points on VASP's structures and spins, with its own PAW files and its own energies of the elements. It then searched each for a lower electronic state, with the spin free and the atoms held. The structures, the band edges, any change in a larger supercell and any hydrogen-like estimate are taken from the first calculation, so those aren't checked.", "formation_energy_from_the_elements_in_mid_gap": {"VASP_eV": 1.22, "dft_eV": 1.22, "difference_as_percent": -0.1}, "search_by_charge": {"−1": "It found no state more than 0.05 eV lower."}}}, "HSE06": {"method": {"name": "HSE06 supercell at one k-point, with the atoms relaxed from where r²SCAN+rVV10 left them after a search in PBEsol, and corrected for its size, with r²SCAN+rVV10's changes of energy in a larger supercell of 96 atoms at four k-points", "program": "Our DFT code, after the semilocal runs in VASP 6.6.1, with our own scripts for the search, the relaxations and the size correction", "known_error": "As it's run here, 22 levels of single acceptors were 0.12 eV from measured ones on average, or 29% of their mean depth. It gave no value for 2 more, which may be the harder ones. The tests of the method as it's run here weren't blind: the calculation, and our rules for which values count, were refined after results on those cases had been seen, though nothing was fitted to them."}, "values": {"host_band_gap_eV": 1.3, "stable_charges": [0, -1], "transition_levels": [{"charges": "0/-1", "rests_on": "a hydrogen-like model with r²SCAN's band mass", "above_valence_band_eV": 0.08, "below_conduction_band_eV": 1.21, "kind": "shallow acceptor"}]}}, "DD-RSH-CAM": {"method": {"name": "DD-RSH-CAM supercell at one k-point, with the atoms relaxed from where r²SCAN+rVV10 left them after a search in PBEsol, and corrected for its size, with r²SCAN+rVV10's changes of energy in a larger supercell of 96 atoms at four k-points", "program": "Our DFT code, after the semilocal runs in VASP 6.6.1, with our own scripts for the search, the relaxations and the size correction", "known_error": "As it's run here, 20 levels of single acceptors were 0.53 eV from measured ones on average, or 122% of their mean depth, and mostly too deep. We count that as a miss. It gave no value for 4 more, which may be the harder ones. The tests of the method as it's run here weren't blind: the calculation, and our rules for which values count, were refined after results on those cases had been seen, though nothing was fitted to them."}, "values": {"host_band_gap_eV": 1.32, "stable_charges": [0, -1], "transition_levels": [{"charges": "0/-1", "above_valence_band_eV": 0.09, "below_conduction_band_eV": 1.23, "doubt": "Its hole may be widely spread, which in so small a cell makes it too deep"}]}}}, "agreement": "The functionals r²SCAN+rVV10, HSE06 and DD-RSH-CAM agree that this defect can turn negative (an acceptor level), and that it is stable at a charge of 0 and −1. A level counts here however deep it is, and needn't dope the crystal. The one level that can be compared is (0/−1): r²SCAN+rVV10, HSE06 and DD-RSH-CAM put it 6%, 6% and 7% of the way up their gaps, and differ by 1% of the gap. In r²SCAN+rVV10 and HSE06 it is taken as shallow, with a hydrogen-like model's depth. These results aren't independent: the hybrids start from r²SCAN+rVV10's structures and spins, or from each other's, and try no other charge, and r²SCAN+rVV10 takes HSE06's band edges.", "formation_energy_from_the_elements_in_mid_gap": {"about": "The guest comes from its element at 0 K, and any atom that it replaces returns to its own, so no compound limits their chemical potentials. The Fermi level is in the middle of HSE06's gap, and each method has its own lowest charge there. The elements have r²SCAN's structures and magnetic orders in each method, but for weak moments and moves worth under 0.05 eV, and any change that r²SCAN found in a larger supercell is added in each. Unless it's noted otherwise, the r²SCAN and rev-vdW-DF2 values are VASP's, shifted by our DFT code's difference from it on single points in r²SCAN. The HSE06 value comes from the same code and supercells as its levels, with no dispersion forces. The rev-vdW-DF2 value comes from single points in VASP on r²SCAN's structures and spins, at each charge within 0.5 eV of the lowest in r²SCAN. HSE06's and rev-vdW-DF2's formation energies haven't been checked against measurements.", "r²SCAN+rVV10": {"program": "VASP, shifted towards our DFT code", "charge": -1, "energy_eV": 1.22}, "HSE06": {"program": "our DFT code", "charge": -1, "energy_eV": 1.09, "by_charge_with_fermi_level_at_valence_band_top_eV": {"−1": 1.74}}, "rev-vdW-DF2": {"program": "VASP, shifted towards our DFT code", "charge": -1, "energy_eV": 1.11}, "agreement": {"on_the_sign": "they agree", "spread_eV": 0.13, "spread_as_percent_of_the_mean_size": 11}}, "explaining_quantities": {"about": "These are for the first supercell, and the charges that came out stable, except those whose energy is only an estimate. Each functional relaxes from the last one's structure, and stops once it's predicted to gain under 8 meV more (16 in r²SCAN, after its first step), so distances may be a few hundredths of an Å off its own minimum, or still the last one's. One k-point can split bonds that should be equal, by as much as 6% for a soft centre in a narrow gap, and so a splitting of that size doesn't show a real distortion. A guest's move off its site may be false too. Orbitals are Kohn–Sham ones at the supercell's one k-point, which misses the band edges, and count from that functional's own valence-band top with no correction for the cell's charge, so they aren't transition levels. The nearest atoms needn't all be bonded.", "host_band_edges_on_r²SCAN+rVV10's_structure_with_the_mean_potentials_aligned": {"r²SCAN+rVV10": {"valence_band_top_eV": 0.0, "conduction_band_bottom_eV": 1.03}, "HSE06": {"valence_band_top_eV": -0.29, "conduction_band_bottom_eV": 1.14}}, "host_static_permittivity_in_r²SCAN_principal_values": [5.9, 14.9, 14.9], "r²SCAN+rVV10": {"moments_and_shares": "within VASP's atomic spheres", "nearest_atoms_of_the_replaced_atom_Å": {"Mo": [2.4, 2.4, 2.4]}, "by_charge": {"-1": {"no_atom_moved_in_this_functional": true, "nearest_atoms_Å": {"Mo": [2.45, 2.45, 2.45]}, "guest_off_its_site_Å": 0.07, "largest_move_of_a_host_atom_Å": 0.01, "the_cell's_moment_μB": 0, "highest_filled_orbital": {"eV": -0.37, "percent_on_the_guest": 8}, "lowest_empty_orbital": {"eV": 1.18, "percent_on_the_guest": 0}}}}, "HSE06": {"moments_and_shares": "Hirshfeld's and Voronoi's, in our DFT code", "nearest_atoms_of_the_replaced_atom_Å": {"Mo": [2.39, 2.39, 2.39]}, "by_charge": {"-1": {"no_atom_moved_in_this_functional": true, "nearest_atoms_Å": {"Mo": [2.44, 2.44, 2.44]}, "guest_off_its_site_Å": 0.07, "largest_move_of_a_host_atom_Å": 0.01, "the_cell's_moment_μB": 0, "highest_filled_orbital": {"eV": -0.44, "percent_on_the_guest": 11}, "lowest_empty_orbital": {"eV": 1.57, "percent_on_the_guest": 0}}}}, "DD-RSH-CAM": {"moments_and_shares": "Hirshfeld's and Voronoi's, in our DFT code", "nearest_atoms_of_the_replaced_atom_Å": {"Mo": [2.39, 2.39, 2.39]}, "by_charge": {"0": {"no_atom_moved_in_this_functional": true, "nearest_atoms_Å": {"Mo": [2.41, 2.41, 2.42]}, "guest_off_its_site_Å": 0.04, "largest_move_of_a_host_atom_Å": 0.02, "the_cell's_moment_μB": 1, "moment_on_the_guest_μB": 0.17, "highest_filled_orbital": {"eV": -0.51, "percent_on_the_guest": 6}, "lowest_empty_orbital": {"eV": 0.02, "percent_on_the_guest": 16}}, "-1": {"no_atom_moved_in_this_functional": true, "nearest_atoms_Å": {"Mo": [2.44, 2.44, 2.44]}, "guest_off_its_site_Å": 0.07, "largest_move_of_a_host_atom_Å": 0.01, "the_cell's_moment_μB": 0, "highest_filled_orbital": {"eV": -0.42, "percent_on_the_guest": 12}, "lowest_empty_orbital": {"eV": 1.59, "percent_on_the_guest": 0}}}}}, "structure": {"host": {"relaxed_in": "r²SCAN+rVV10", "relaxed_by": "our DFT code", "cell": {"a": 3.175, "c": 18.585}, "sites": [["Mo", "3a", 0, 0, 0], ["S", "3a", 0, 0, 0.2497], ["S", "3a", 0, 0, 0.417]], "starting_structure": "a measured one from the Crystallography Open Database"}, "defect_in_r²SCAN+rVV10": {"supercell_vectors_Å": [[6.351, -3.667, -6.195], [0.0, 7.333, -6.195], [6.351, 3.667, 6.195]], "the_16_nearest_atoms_from_the_guest_by_charge_Å": {"-1": [["Mo", -1.58, 0.92, -1.63], ["Mo", 1.58, 0.92, -1.63], ["Mo", 0.0, -1.83, -1.63], ["S", 1.58, -2.74, -0.07], ["S", -1.58, -2.74, -0.07], ["S", -3.16, 0.0, -0.07], ["S", 3.16, 0.0, -0.07], ["S", -1.58, 2.74, -0.07], ["S", 1.58, 2.75, -0.07], ["S", 0.0, 0.0, -3.18], ["S", 0.0, -1.83, 3.01], ["S", 1.59, 0.92, 3.01], ["S", -1.59, 0.92, 3.01], ["Mo", -3.18, -1.84, -1.62], ["Mo", 3.18, -1.84, -1.62], ["Mo", 0.0, 3.68, -1.62]]}}}, "notes": {"on all the methods": ["Charges from +1 to −1 were calculated, in a supercell of 48 atoms whose images lie 9.6 Å apart. There, at one mean-value k-point, away from Γ, VASP relaxed 28 defect structures with PBEsol, and then, with r²SCAN+rVV10, the best at each charge that the defect held. A relaxation stops, often at its first step in the second functional, once it is predicted to gain under 4 meV more in the first or 8 meV in the second (16 after its first step), and that gain is counted. One that runs out of steps may have up to 50 meV left. The size correction (after Kumagai and Oba) uses a static permittivity of 5.9 to 14.9 by axis. That correction takes the crystal as uniform, and served for the search's comparisons of sites, structures and spins in PBEsol and r²SCAN+rVV10, and for relaxation energies. For the formation energies and levels it was then replaced, in each functional and supercell, by a like correction for a Gaussian charge in a stack of dielectric slabs, one for each layer, with 0.7 Å of vacuum between them and the same overall permittivities. That includes a dipole across the nearest gap between layers, whose size was matched to the far atoms' potentials. None of the tests against measurements used the slabs. Of the structures in PBEsol, 8 began from random distortions on the reported site, at charges of 0 and −1. Where PBEsol left other forms near the best there, the lowest few were relaxed in r²SCAN+rVV10 too. That stage found no clearly lower state that is counted. Each of two sites of S had its own search through the charges. The numbers here are for the site S2, on which the defect costs least in r²SCAN+rVV10, to within 0.05 eV, at a charge of −1.", "Each layer's mean position in its plane was held, since in a supercell one defect can make whole layers slide, as it couldn't in a large crystal.", "The levels on the other site are only for information, and are from r²SCAN+rVV10's energies in the first supercell, counted from HSE06's valence-band top. On S1 it costs as much in mid-gap, and has (0/−1) shallow, about 0.083 eV from the valence-band top by a hydrogen-like model.", "Only the nearest neighbours are listed, so longer bonds may be left out.", "An element's sites are numbered in the order in which the structure lists them.", "Every value leaves out spin–orbit coupling, which in r²SCAN+rVV10 narrows the host's gap by 0.03 eV (3%).", "The host was relaxed with its symmetry kept. On a coarser k-mesh that both codes took, VASP's gap with the supercell's PAW files differs from our DFT code's in HSE06 by +0.014 eV (+1.0%), and in DD-RSH-CAM by +0.005 eV (+0.4%).", "DD-RSH-CAM's share of exact exchange comes from the electronic permittivity in r²SCAN, and wasn't made self-consistent. Fitted to the screening in the random-phase approximation on r²SCAN's bands, its inverse range is 1.39 Å⁻¹.", "The search can still miss a lower structure. In 91 settled defects of a random sample, twelve further random starting structures at each charge that they held lowered the least energy at some Fermi level by over 0.1 eV in 11, in r²SCAN's first supercell. The median of those falls was 0.4 eV (17% of the gap), and the largest 1.9 eV. Counting unstable charges too, 27 of 424 states fell by over 0.1 eV. This record's values include no such further random structures.", "To scale any error here, 0.1 eV is 7% of this crystal's gap in HSE06. The tests and other runs of ours that the methods' notes cite mostly used earlier builds of the programs."], "on r²SCAN+rVV10": ["Aligned by the mean electrostatic potential, HSE06's valence-band top lies 0.29 eV below r²SCAN+rVV10's, and its conduction-band bottom 0.11 eV above r²SCAN+rVV10's, whose gap is 1.03 eV with the supercell's settings. Unless it is said below, a deep level stays put while those edges move, so its depth changes by that edge's shift.", "With r²SCAN+rVV10, VASP also relaxed the states that are stable or nearly so in a larger supercell, of 96 atoms whose images lie 12.7 Å apart, and corrected them likewise. That changed their energies by −0.16 eV at 0 and −0.01 eV at −1. In that cell they and the perfect crystal were last relaxed with four k-points in place of one, which by itself changed their energies by up to 0.01 eV, except that a state with a trapped or a widely spread carrier kept one, and takes that change from a state without it. The results include those changes, while the structures are the first cell's. Any other charge takes the change of the nearest one that was repeated. Counting from the valence-band top, the first cell alone gave (0/−1) shallow, about 0.083 eV from the valence-band top by a hydrogen-like model.", "The level (0/−1) is shallow: no deeper state of its hole was found by a search that began in PBEsol, and a hydrogen-like model with a calculated band mass of 0.74 free-electron masses binds it by roughly 0.083 eV.", "At a charge of −1, it has 3 Mo at 2.45 Å, where S had 3 Mo at 2.40 Å.", "With the Fermi level at the valence-band top, the formation energy is 1.86 eV at a charge of +1. By these runs that charge is never stable, and in a larger cell the defect may not keep it.", "With the Fermi level less than 0.12 eV below the conduction-band bottom its energy is below zero, so it would form until it had pushed the Fermi level back.", "The chemical potentials rest on energies at 0 K in r²SCAN+rVV10, by our DFT code, of the elements, the host and any competing phases, each relaxed within its symmetry and searched for lower magnetic states in small cells. Those phases were picked from lists of known and predicted crystals by earlier calculations and learned potentials' estimates, so one may have been missed. Unmeasured cells that seem to be only the host with a little of the guest weren't counted.", "The formation energy depends only on the difference between the two chemical potentials, and other pairs may give the same."], "on HSE06": ["Our DFT code then relaxed the perfect cell and three of the defect's structures in HSE06, on the same lattice but without dispersion forces. The perfect cell's atoms moved by up to 0.02 Å, which gained 0.12 eV, and the defect's structures were given the same moves beforehand. The valence-band top and the gap of 1.30 eV are HSE06's by our DFT code for the crystal's own cell, whose atoms were relaxed likewise, but on a k-mesh and with its symmetry kept. That narrowed the gap by 0.13 eV.", "At each structure's end our DFT code searched for a lower electronic state, with the net spin free. The atoms were held in that search, so it can miss a state that is lower only once they have moved. For the states that count it found none more than 0.03 eV lower.", "With r²SCAN+rVV10, VASP also relaxed the states that are stable or nearly so in a larger supercell, of 96 atoms whose images lie 12.7 Å apart, and corrected them likewise. That changed their energies by −0.16 eV at 0 and −0.01 eV at −1. In that cell they and the perfect crystal were last relaxed with four k-points in place of one, which by itself changed their energies by up to 0.01 eV, except that a state with a trapped or a widely spread carrier kept one, and takes that change from a state without it. HSE06 wasn't run in that cell, and its energies at those charges are given the same changes. Any other charge takes the change of the nearest one that was repeated.", "As the Fermi level rises through the gap, the defect's charge goes from 0 to −1. (0/−1) is shallow: no deeper state of its hole was found, and a hydrogen-like model with a calculated band mass of 0.74 free-electron masses binds it by roughly 0.083 eV. No positive state was found to be stable in the gap (though the crossing (+1/−1) lies only 0.21 eV inside the valence band).", "Counting from the valence-band top, the study from r²SCAN+rVV10's energies, in HSE06's gap of 1.43 eV on r²SCAN's structure, has (0/−1) shallow, about 0.083 eV from the valence-band top by a hydrogen-like model.", "At a charge of −1, it has 3 Mo at 2.44 Å, where S had 3 Mo at 2.39 Å.", "The defect's own relaxation in HSE06 gained 0.00 eV at +1, 0.01 eV at 0 and 0.00 eV at −1.", "A shallow level's depth isn't the hybrid's own, since the model takes the mass and permittivity that the study in r²SCAN used."], "on DD-RSH-CAM": ["Our DFT code then relaxed the perfect cell and three of the defect's structures in DD-RSH-CAM, on the same lattice but without dispersion forces. The perfect cell's atoms moved by up to 0.02 Å, which gained 0.13 eV, and the defect's structures were given the same moves beforehand. The valence-band top and the gap of 1.32 eV are DD-RSH-CAM's by our DFT code for the crystal's own cell, whose atoms were relaxed likewise, but on a k-mesh and with its symmetry kept. That narrowed the gap by 0.13 eV. DD-RSH-CAM's share of exact exchange falls from 100% at short range to 8% at long range, which is the inverse of the crystal's electronic permittivity, and is half way between at 0.3 Å. Where a band edge is made of d levels whose shell isn't full, DD-RSH-CAM's gap can be far too wide: by 1 to 3 eV in the monoxides from MnO to NiO (Liu et al., 2020, J. Phys.: Condens. Matter 32, 015502). In our tests it is 0.7 eV too wide in TiO₂, whose shell is empty, and in LiCoO₂, whose cobalt has no moment, it is 6.5 eV where HSE06 gives 4.2.", "A carrier is widely spread in the hybrid. In so small a cell such a hole's exchange with itself and the size correction tend to make its level too deep, and it may really be shallow.", "At each structure's end our DFT code searched for a lower electronic state, with the net spin free. The atoms were held in that search, so it can miss a state that is lower only once they have moved. For the states that count it found none more than 0.03 eV lower.", "With r²SCAN+rVV10, VASP also relaxed the states that are stable or nearly so in a larger supercell, of 96 atoms whose images lie 12.7 Å apart, and corrected them likewise. That changed their energies by −0.16 eV at 0 and −0.01 eV at −1. In that cell they and the perfect crystal were last relaxed with four k-points in place of one, which by itself changed their energies by up to 0.01 eV, except that a state with a trapped or a widely spread carrier kept one, and takes that change from a state without it. DD-RSH-CAM wasn't run in that cell, and its energies at those charges are given the same changes. Any other charge takes the change of the nearest one that was repeated.", "As the Fermi level rises through the gap, the defect's charge goes from 0 to −1. (0/−1) lies 0.09 eV above the valence-band top and 1.23 eV below the conduction-band bottom. No positive state was found to be stable in the gap (though the crossing (+1/0) lies only 0.41 eV inside the valence band).", "Counting from the valence-band top, the study from r²SCAN+rVV10's energies, in HSE06's gap of 1.4 eV, has (0/−1) shallow, about 0.083 eV from the valence-band top by a hydrogen-like model.", "At a charge of −1, it has 3 Mo at 2.44 Å, where S had 3 Mo at 2.39 Å. At a charge of 0, with one unpaired electron and 41% of the atoms' spin on one P and three Mo, it has 3 Mo at 2.41 Å, where S had 3 Mo at 2.39 Å.", "The defect's own relaxation in DD-RSH-CAM gained 0.00 eV at +1, 0.00 eV at 0 and 0.00 eV at −1. At a charge of 0 a carrier has a wide orbital, which in so small a cell gains up to 0.17 eV too much by exchange with itself, so it may be bound that much less."]}, "run_times": ["HSE06 single point, with a search for lower states, in our DFT code (48 atoms): 139 s on 8 vCPUs (AMD EPYC).", "HSE06 relaxation, with a search for lower states, in our DFT code, 4 runs (48 atoms): 68 to 709 s each on 8 vCPUs (AMD EPYC, Intel Xeon).", "HSE06 band edges of the host in our DFT code (3 atoms): 7 s on 16 vCPUs (AMD EPYC).", "HSE06 relaxation of the host's own cell in our DFT code (3 atoms): 12 s on 8 vCPUs (AMD EPYC).", "HSE06 band edges of the host in our DFT code (3 atoms): 26 s on 8 vCPUs (Intel Xeon).", "DD-RSH-CAM single point, with a search for lower states, in our DFT code (48 atoms): 165 s on 8 vCPUs (AMD EPYC).", "DD-RSH-CAM relaxation, with a search for lower states, in our DFT code, 4 runs (48 atoms): 103 to 1,035 s each on 8 vCPUs (AMD EPYC, Intel Xeon).", "DD-RSH-CAM band edges of the host in our DFT code (3 atoms): 7 s on 16 vCPUs (AMD EPYC).", "DD-RSH-CAM relaxation of the host's own cell in our DFT code (3 atoms): 15 s on 8 vCPUs (Intel Xeon).", "DD-RSH-CAM band edges of the host in our DFT code (3 atoms): 17 s on 8 vCPUs (Intel Xeon).", "HSE06 single point of a reference in our DFT code, 2 runs (4 to 32 atoms): 9 to 44 s each on 8 vCPUs (AMD EPYC).", "r²SCAN+rVV10 single point, with a search for lower states, in our DFT code, 2 runs (48 atoms): 67 to 81 s each on 8 vCPUs (AMD EPYC, Intel Xeon).", "r²SCAN+rVV10 single point of a reference in our DFT code, 2 runs (4 to 32 atoms): 9 to 10 s each on 8 vCPUs (Intel Xeon)."]}